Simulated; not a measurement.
{"formula": "NaV2O4", "space_group": "Pmc2_1", "property": "magnetocrystalline anisotropy and orbital moments", "method": {"name": "r²SCAN with spin–orbit coupling, by second variation with a local stand-in for r²SCAN's exchange–correlation kernel in the spins' response", "program": "dft", "known_error": "On insulators with first-row d³ or high-spin d⁵ ions in our tests, it missed the measured anisotropy by up to 0.35 meV per magnetic atom."}, "notes": ["The finest k-mesh has 1,296 points, with 158 empty bands and a smearing of 0.1 eV.", "An element's sites are numbered as they come in the structure.", "The remaining notes are on the crystal's structure and ground state.", "In our tests on oxides, the gap in r²SCAN with a U missed measured ones by 0.5 eV on average, and was about as often too wide as too narrow.", "r²SCAN+U can choose the wrong magnetic order, or give one to a crystal that really has none.", "With a U, an order of the d orbitals can distort a crystal far more than it really does."], "caution": "Some of these results are doubtful; see the notes after them.", "structure": {"cell": {"a": 2.96, "b": 10.623, "c": 9.018}, "sites": [["Na", "2a", 0, 0.0988, 0], ["Na", "2b", 0.5, 0.3996, 0.4891], ["V", "2a", 0, 0.1422, 0.6802], ["V", "2a", 0, 0.3539, 0.1647], ["V", "2b", 0.5, 0.1424, 0.3263], ["V", "2b", 0.5, 0.3634, 0.8111], ["O", "2a", 0, 0.0366, 0.2627], ["O", "2a", 0, 0.2671, 0.3567], ["O", "2a", 0, 0.3274, 0.6718], ["O", "2a", 0, 0.3962, 0.9663], ["O", "2b", 0.5, 0.1039, 0.5286], ["O", "2b", 0.5, 0.1766, 0.8203], ["O", "2b", 0.5, 0.2296, 0.1358], ["O", "2b", 0.5, 0.4598, 0.2326]], "relaxed_in": "r²SCAN+U (U = 1 eV on V)", "starting_structure": "a calculated one from the Materials Project"}, "values": {"anisotropy_constant_MJ_per_m3": null}, "ground_state": {"method": "r²SCAN+U", "program": "dft", "energy_above_hull_meV_per_atom": 0, "magnetic_order": "ferromagnetic"}, "notes_on_the_results": {"notes": ["None of the figures below is given as a value, since r²SCAN loses the gap that the crystal has in its ground state.", "Spin–orbit coupling is added to the collinear state by second variation. In r²SCAN the spin moments within atomic spheres are V4 1.41, V1 1.39, V3 1.00, V2 1.00, O5 −0.08, O4 −0.08, O8 −0.03, O1 −0.04 μB. This calculation leaves out the U, so its moments and gap differ from the ground state's. The net spin moment gives μ₀M = 0.49 T.", "The easiest direction comes out as a. Spins along b cost 0.045 meV per magnetic atom more, and along c, the hardest, 0.067. The barrier between the first two is K = 0.202 MJ/m³, to within about 0.007 from the k-points and their smearing.", "Orbital moments within atomic spheres, in second variation, with the spins along a and then along b, and positive where parallel to the atom's spin: V4 −0.039 and −0.030; V1 −0.039 and −0.028; V3 −0.023 and −0.021; V2 −0.022 and −0.018 μB.", "The remaining notes are on the crystal's structure and ground state.", "The crystal's structure is within 0.1 Å of space group Pnma.", "The crystal's relaxation began in space group Pnma with 28 atoms in the primitive cell, and didn't keep that symmetry."]}, "run_times": {"this_property": ["r²SCAN single point with force-theorem magnetic anisotropy, 3 runs (28 atoms, spin-polarised): from 1.9 min (81 k-points) to 10 min (162 k-points, 1,296-point k-mesh for the non-self-consistent bands) on 16 vCPUs (AMD EPYC), summing to 16 min.", "pymatgen, Ewald sums of magnetic dipoles: 1 s on 4 vCPUs (Intel Xeon).", "Together these used 4.1 vCPU-hours."]}}